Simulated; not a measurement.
{"formula": "Ni(UO2)2(AsO4)2·12H2O", "space_group": "P-1", "property": "orbital make-up of the electronic states", "method": {"name": "r²SCAN+U+rVV10 (U = 2.4 eV on Ni), with Löwdin's projections of the states", "program": "our DFT code", "known_error": "In our tests on eleven compounds of Cr to Ni, VASP's U, which acts on other orbitals than our DFT code's, gave the d states 1 to 9 points more of the valence edge, in one made the lowest empty state another band's, and moved the d states' centre up by up to 0.4 eV and the anion's p down by up to 0.6 in the five where those were compared, while another choice of orbitals often changes a share by 10 to 60% of itself."}, "notes": ["Our DFT code projects the states on free atoms' orbitals, made orthogonal by Löwdin's method, and our own script averages over energy, so counts and shares are approximate.", "A shell's centre is the mean energy of the middle 80% of its filled states, over all its element's atoms, and its marks are the means around their 10% and 90% points. Its count includes its share of the bonds, so a formally empty shell has one too.", "What a shell has below the lowest energy that is counted, as in the 2s bands of N, O and F, is left out, so its count can be short.", "Energies are from the valence-band top, and states are counted down to −12 eV, or −17 for As 4s. A shell may have gaps between its marks, so its centre is a mean and needn't be a level. Weight in a distant band can pull a mark far out, and the centre too.", "The U lowers the filled states of the shell that it acts on and raises the empty ones, so these figures depend on its size.", "In reality the 5f states of U are much changed by spin–orbit coupling and by correlation, which are left out, so their figures are only a rough guide.", "The shares of the highest filled and the lowest empty state are means over any states that are degenerate with them. Those within 0.3 eV can differ, since a flatter band nearby can outweigh that state.", "The rest of the states lies in shells that aren't named, such as most elements' outer s, or in no orbital, as between the atoms. Most metals' empty p shells aren't projected on, so their neighbours' counts and shares take in part of that weight.", "The d shell of U is wide enough to take in part of the neighbours' states, so its weight in the filled states can be too high.", "The remaining notes are on the crystal's structure and ground state.", "In our tests on oxides of divalent Mn or Ni, the gap in r²SCAN with a U was mostly too narrow, by up to 1.8 eV.", "With spin–orbit coupling a gap in r²SCAN+U+rVV10 is usually too narrow, so it needn't be nearer the real one than the gap without.", "r²SCAN+U+rVV10 can choose the wrong magnetic order, or give one to a crystal that really has none."], "caution": "The crystal's structure or ground state is in some doubt; see the notes after the results.", "values": {"filled_shells": {"Ni 3d": {"electrons_per_atom": 8.2, "centre_eV": -1.56, "lower_mark_eV": -4.5, "upper_mark_eV": -0.2}, "U 6d": {"electrons_per_atom": 1.7, "centre_eV": -3.43, "lower_mark_eV": -5.8, "upper_mark_eV": -2.2}, "U 5f": {"electrons_per_atom": 2.6, "centre_eV": -1.86, "lower_mark_eV": -3.9, "upper_mark_eV": -0.6}, "H 1s": {"electrons_per_atom": 0.4, "centre_eV": -6.69, "lower_mark_eV": -7.3, "upper_mark_eV": -3.9}, "As 4s": {"electrons_per_atom": 0.5, "centre_eV": -8.61, "lower_mark_eV": -10.4, "upper_mark_eV": -7.8}, "As 4p": {"electrons_per_atom": 1.1, "centre_eV": -5.03, "lower_mark_eV": -5.7, "upper_mark_eV": -3.1}, "O 2p": {"electrons_per_atom": 4.9, "centre_eV": -3.13, "lower_mark_eV": -7.0, "upper_mark_eV": -1.1}}, "shares_within_0.3_eV_of_the_valence_band_top_percent": {"O 2p": 54, "Ni 3d": 43, "U 5f": 1, "the rest": 2}, "shares_within_0.3_eV_of_the_conduction_band_bottom_percent": {"U 5f": 97, "O 2p": 2, "the rest": 1}, "shares_of_the_highest_filled_state_percent": {"O 2p": 64, "Ni 3d": 32, "the rest": 3}, "shares_of_the_lowest_empty_state_percent": {"U 5f": 100}, "other_spins_edge_below_the_valence_band_top_eV": 0.22, "other_spins_edge_above_the_conduction_band_bottom_eV": 0.0, "top_and_bottom_have_opposite_spins": false}, "structure": {"cell": {"a": 7.046, "b": 7.05, "c": 11.045, "alpha": 82.41, "beta": 81.6, "gamma": 89.02}, "sites": [["Ni", "1a", 0, 0, 0], ["U", "2i", 0.2296, 0.7284, 0.5813], ["H", "2i", 0.0705, 0.7422, 0.1822], ["H", "2i", 0.0574, 0.1061, 0.7472], ["H", "2i", 0.1754, 0.4521, 0.2682], ["H", "2i", 0.1886, 0.4449, 0.1278], ["H", "2i", 0.183, 0.7415, 0.8981], ["H", "2i", 0.272, 0.1448, 0.0944], ["H", "2i", 0.2697, 0.2524, 0.9608], ["H", "2i", 0.346, 0.8717, 0.9123], ["H", "2i", 0.3831, 0.3446, 0.7535], ["H", "2i", 0.4433, 0.6198, 0.1769], ["H", "2i", 0.4342, 0.0994, 0.2619], ["H", "2i", 0.4659, 0.9187, 0.1907], ["As", "2i", 0.2563, 0.2451, 0.5025], ["O", "2i", 0.0184, 0.15, 0.827], ["O", "2i", 0.0897, 0.3267, 0.4132], ["O", "2i", 0.1832, 0.6847, 0.7468], ["O", "2i", 0.1852, 0.2075, 0.0384], ["O", "2i", 0.1751, 0.0458, 0.5962], ["O", "2i", 0.2151, 0.5271, 0.1875], ["O", "2i", 0.2226, 0.8191, 0.9568], ["O", "2i", 0.2983, 0.4095, 0.593], ["O", "2i", 0.2701, 0.7676, 0.4164], ["O", "2i", 0.4415, 0.0581, 0.1804], ["O", "2i", 0.4398, 0.303, 0.8278], ["O", "2i", 0.4563, 0.2042, 0.4057]], "relaxed_in": "r²SCAN+U+rVV10 (U = 2.4 eV on Ni)", "starting_structure": "a calculated one from the Materials Project"}, "ground_state": {"method": "r²SCAN+U+rVV10", "program": "our DFT code", "energy_above_hull_meV_per_atom": 0, "magnetic_order": "ferromagnetic", "kind_of_order_is_decided_in_this_method": false}, "notes_on_the_results": {"notes": ["The remaining notes are on the crystal's structure and ground state.", "The magnetic order is undecided, since the lowest states are too close to rank with confidence. The spins lie 7.0 Å or more apart and hardly couple, so they would be paramagnetic at all but the lowest temperatures."]}, "run_times": {"this_property": ["Our DFT code, r²SCAN+U+rVV10 single point with density of states (53 atoms, 48 k-points, 320-point k-mesh for the density of states, spin-polarised): 5.5 min on 16 vCPUs (AMD EPYC)."]}}